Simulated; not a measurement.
{"formula": "Ba2Al2O5", "space_group": "Imma", "property": "point defect", "of": {"defect": "interstitial O"}, "method": {"name": "DD-RSH-CAM supercell at one k-point, with the atoms held where r²SCAN left them after a search in PBEsol, and corrected for its size", "program": "VASP 6.6.1, with our DFT code for the band gap and the permittivities, and pydefect 0.10.1 for the correction", "known_error": "This sort of defect wasn't checked systematically, but donors' levels deeper than 0.1 eV were 0.4 eV from measured ones on average, and anion vacancies' 0.2 eV."}, "notes": ["Charges from 0 to −2 were calculated, in a supercell of 90 atoms whose images lie 11.7 Å apart. There, at one mean-value k-point, away from Γ, VASP relaxed eight defect structures with PBEsol, and then, with r²SCAN, the best at each charge that the defect held. A relaxation stops, often at its first step in the second functional, once it is predicted to gain under 4 meV more in the first or 8 meV in the second, and that gain is counted. One that runs out of steps may have up to 50 meV left. The size correction (after Kumagai and Oba) uses a static permittivity of 20 to 25 by axis.", "Each charge's spin was chosen at a k-point that splits degenerate levels, and in PBEsol unless another came close there, so a higher one may be the true one. Only its likeliest places were calculated, so a lower one may have been missed. Only the nearest neighbours are listed, so longer bonds may be left out.", "In our tests on nine oxides of Zn, Cd or main-group metals, DD-RSH-CAM's gap was always wider than the measured one, by 0.7 eV on average. So this gap may be too wide, and levels may lie nearer one edge or both than is given.", "The remaining notes are on the crystal's structure and ground state.", "The gap in r²SCAN is typically 20 to 30% too narrow, by our tests."], "caution": "Some of these results are doubtful; see the notes after them.", "structure": {"cell": {"a": 5.687, "b": 14.811, "c": 5.812}, "sites": [["Ba", "8h", 0, 0.1184, 0.5072], ["Al", "4a", 0, 0, 0], ["Al", "4e", 0, 0.25, 0.0748], ["O", "4c", 0.25, 0.25, 0.25], ["O", "8g", 0.25, 0.0063, 0.25], ["O", "8h", 0, 0.1399, 0.9576]], "relaxed_in": "r²SCAN", "starting_structure": "a guess, made by putting other elements into a known structure and scaling its cell"}, "values": {"host_band_gap_eV": 5.6, "stable_charges": [0, -1, -2], "further_charges_may_be_stable": true, "transition_levels": [{"charges": "0/-1", "above_valence_band_eV": null, "below_conduction_band_eV": null}, {"charges": "-1/-2", "above_valence_band_eV": 2.38, "below_conduction_band_eV": 3.22}]}, "ground_state": {"method": "r²SCAN", "program": "our DFT code", "energy_above_hull_meV_per_atom": 141, "magnetic_order": "none"}, "notes_on_the_results": {"notes": ["The perfect crystal gains by a distortion that a defect or a carrier set off in another calculation, so it is probably unstable at 0 K, and these numbers are for the undistorted form.", "VASP then ran DD-RSH-CAM on three of the defect's structures and on the perfect cell, with the atoms held. Those are the states that were stable in r²SCAN or might become so, and the hybrid hasn't tested any other charge. The valence-band top is the perfect cell's highest level, moved by r²SCAN's step from its k-point to the true top, and the gap of 5.6 eV is DD-RSH-CAM's by our DFT code. DD-RSH-CAM's share of exact exchange falls from 100% at short range to 27% at long range, which is the inverse of the crystal's electronic permittivity, and is half way between at 0.3 Å.", "As the Fermi level rises through the gap, the defect's charge goes from 0 to −1, then −2. (0/−1) isn't settled: at a charge of 0, a further hole may well be held like the one before it, but this method can't show by how much. (−1/−2) lies 2.38 eV above the valence-band top and 3.22 eV below the conduction-band bottom. It isn't known whether the defect can turn positive.", "Counting from the valence-band top, the study from r²SCAN's energies, in HSE06's gap of 4.2 eV, has (0/−1) not settled; (−1/−2) at 1.54 eV. That puts (−1/−2) 2.62 eV below HSE06's conduction-band bottom. That study's energy at a charge of −1 isn't plain r²SCAN's, whose self-interaction tends to spread a carrier. The trapped hole's energy is taken from its orbital, as calculated in the same structure without that carrier.", "At a charge of −2, it has 2 Al at 1.97 Å and 4 Ba at 2.76 Å. At a charge of −1, with one unpaired electron and 90% of the atoms' spin on two O, it has 1 Al at 1.78 Å and 1 Ba at 2.64 Å.", "With self-interaction taken out, the study in r²SCAN traps a hole 1.54 eV from the valence-band top, at a charge of −1. Methods can differ by half an eV or more on such a carrier, even on one structure.", "The remaining notes are on the crystal's structure and ground state.", "The crystal's relaxation began in space group Ima2 with 18 atoms in the primitive cell, and ended within 0.03 Å of the higher symmetry of space group Imma."]}, "run_times": {"this_property": ["Our DFT code, r²SCAN DFPT permittivity and Born charges with their ground state (18 atoms, 36 k-points, further k-points of its own for the field's response): 14 s on 16 vCPUs (AMD EPYC).", "Our DFT code, RPA@r²SCAN dielectric matrix at one q-point with its ground state (18 atoms, 4 k-points, 1,021 empty bands, 150 eV screening cutoff): 31 s on 16 vCPUs (AMD EPYC).", "Our DFT code, DD-RSH-CAM single point (18 atoms, 32 k-points): 47 s on 16 vCPUs (AMD EPYC).", "Our DFT code, DD-RSH-CAM's screened stand-in single point with band energies (18 atoms, 32 k-points, bands at 1 k-point): 70 s on 16 vCPUs (AMD EPYC).", "Our DFT code, r²SCAN single point (18 atoms, 36 k-points): 5 s on 4 vCPUs (AMD EPYC).", "Our DFT code, HSE06 single point with band energies (18 atoms, 32 k-points, bands at 1 k-point): 53 s on 16 vCPUs (AMD EPYC).", "Our DFT code, r²SCAN single point with band energies (18 atoms, 75 k-points, bands at 4 k-points): 8 s on 4 vCPUs (AMD EPYC).", "Our DFT code, r²SCAN DFPT Γ-point phonons, permittivity and Born charges with their ground state (18 atoms, 36 k-points, further k-points of its own for the field's response): 25 s on 16 vCPUs (AMD EPYC).", "pydefect, finite-size charge corrections, 17 runs: 2 to 3 s each on 4 vCPUs, summing to 42 s.", "Its runs, timed or not, include those on the perfect crystal, and the semilocal search for the defect's structures."]}}